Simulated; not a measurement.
{"formula": "PdAu2F6", "space_group": "P-1", "property": "Seebeck coefficient against doping and temperature", "of": {"carriers": "holes"}, "method": {"name": "Boltzmann equation at a constant relaxation time, on HSE06's bands with spin–orbit coupling, as our own script fitted them to its levels and r²SCAN's", "program": "The DFT code and BoltzTraP2 26.3.1", "known_error": "In our tests on 16 doped crystals with gaps under 1 eV in r²SCAN, it missed 66 measured coefficients by 20 μV/K in the median, and nine in ten by under 70."}, "notes": ["BoltzTraP2 interpolated the bands from 500 k-points that symmetry leaves distinct, and misses further points near the edges by about 1 meV.", "Each mass is that of one parabolic band with as many holes and the same conductivity or Seebeck coefficient.", "The values without an axis are for grains of all orientations side by side. In so low a symmetry the axes are the conductivity's principal ones, which are found anew at each doping and temperature.", "While one sign of carrier conducts, the coefficient depends on how the relaxation time changes with energy, and not on its length. The second set of values has scattering in proportion to the density of states, which in doped crystals missed measurements by more, nearly always falling short, and sometimes had the wrong sign.", "Doping only moves the Fermi level in the static crystal's bands, which is crude at 10²¹ per cm³. Phonon drag and polarons are left out, and whether the crystal can be so doped or so heated isn't calculated."], "caution": "Some of these results are doubtful; see the notes after them.", "values": {"net_doping_per_cm3": [1e+18, 1e+19, 1e+20, 1e+21], "seebeck_coefficient_microvolt_per_K": {"300 K": [738, 540, 345, 170], "600 K": [807, 609, 411, 213], "900 K": [825, 627, 429, 228]}, "seebeck_coefficient_with_scattering_by_density_of_states_microvolt_per_K": {"300 K": [640, 442, 248, 85], "600 K": [751, 553, 355, 166], "900 K": [801, 605, 407, 213]}, "seebeck_coefficient_by_axis_microvolt_per_K": {"best conducting": {"300 K": [746, 547, 352, 174], "600 K": [807, 609, 410, 211], "900 K": [821, 623, 424, 222]}, "second": {"300 K": [734, 536, 341, 166], "600 K": [809, 610, 412, 215], "900 K": [831, 634, 435, 235]}, "third": {"300 K": [708, 510, 316, 151], "600 K": [804, 606, 408, 214], "900 K": [832, 635, 436, 237]}}, "conductivity_over_relaxation_time_1e18_per_ohm_m_s": {"300 K": [0.0044, 0.044, 0.43, 3.8], "600 K": [0.0028, 0.028, 0.27, 2.5], "900 K": [0.002, 0.02, 0.2, 1.8]}, "conductivity_over_relaxation_time_by_axis_1e18_per_ohm_m_s": {"best conducting": {"300 K": [0.0079, 0.079, 0.78, 7.0], "600 K": [0.0051, 0.051, 0.5, 4.7], "900 K": [0.0036, 0.036, 0.36, 3.3]}, "second": {"300 K": [0.004, 0.04, 0.39, 3.3], "600 K": [0.0024, 0.024, 0.24, 2.2], "900 K": [0.0018, 0.018, 0.18, 1.7]}, "third": {"300 K": [0.0014, 0.014, 0.13, 1.0], "600 K": [0.00077, 0.0077, 0.076, 0.69], "900 K": [0.00056, 0.0056, 0.055, 0.52]}}, "undoped_seebeck_coefficient_microvolt_per_K": {"900 K": -868}, "undoped_seebeck_coefficient_with_scattering_by_density_of_states_microvolt_per_K": {"900 K": -1040}, "undoped_seebeck_coefficient_by_axis_microvolt_per_K": {"best conducting": {"900 K": -1040}, "second": {"900 K": -594}, "third": {"900 K": -89}}, "undoped_conductivity_over_relaxation_time_1e18_per_ohm_m_s": {"900 K": 0.00012}, "undoped_conductivity_over_relaxation_time_by_axis_1e18_per_ohm_m_s": {"best conducting": {"900 K": 0.00025}, "second": {"900 K": 8.5e-05}, "third": {"900 K": 2.4e-05}}, "undoped_carriers_of_each_sign_per_cm3": {"900 K": 7600000000000000.0}, "fermi_level_below_the_valence_band_top_eV": {"300 K": [-0.15, -0.09, -0.03, 0.04], "600 K": [-0.38, -0.26, -0.14, -0.02], "900 K": [-0.62, -0.44, -0.26, -0.08]}, "conductivity_mass_in_electron_masses": {"300 K": [6.3, 6.4, 6.5, 7.5], "600 K": [10, 10, 10, 11], "900 K": [14, 14, 14, 15]}, "seebeck_mass_in_electron_masses": {"300 K": [6.6, 6.7, 6.8, 7.3], "600 K": [5.7, 5.7, 5.7, 5.4], "900 K": [4.4, 4.4, 4.3, 4.1]}, "highest_power_factor_over_relaxation_time_1e10_W_per_m_K2_s": {"300 K": 11, "600 K": 11, "900 K": 9.5}, "doping_at_that_power_factor_per_cm3": {"300 K": 1e+21, "600 K": 1e+21, "900 K": 1e+21}, "seebeck_coefficient_at_that_power_factor_microvolt_per_K": {"300 K": 170, "600 K": 213, "900 K": 228}, "gap_of_these_bands_eV": 1.9}, "structure": {"cell": {"a": 4.407, "b": 4.638, "c": 6.352, "alpha": 75.46, "beta": 91.36, "gamma": 90.79}, "sites": [["Pd", "1a", 0, 0, 0], ["Au", "2i", 0.4215, 0.5895, 0.6621], ["F", "2i", 0.0682, 0.3106, 0.7228], ["F", "2i", 0.2401, 0.139, 0.379], ["F", "2i", 0.3252, 0.7474, 0.9416]], "relaxed_in": "r²SCAN+rVV10", "starting_structure": "a calculated one from the Alexandria database"}, "ground_state": {"method": "r²SCAN+rVV10", "program": "dft", "energy_above_hull_meV_per_atom": 50, "magnetic_order": "none"}, "notes_on_the_results": {"notes": ["The holes are so heavy that they may hop rather than move in bands, which the calculation assumes.", "The bands are r²SCAN's, corrected by a fit to HSE06's own levels at 55 k-points. Near the edges the fit misses a point that is left out of it by about 5 meV, on average.", "The bands have a gap of 1.90 eV, against a gap of 0.51 eV in r²SCAN with spin–orbit coupling.", "Within 0.3 eV of their top, the valence bands have maxima at Γ (one valley).", "The undoped values hang on the gap, and the coefficient above all on the assumption that electrons and holes have the same relaxation time. At 900 K they hold only for a perfect crystal, since a real one's defects can outnumber so few carriers. At 900 K the coefficient can be tens of μV/K off, since the sums count no state over 18 kT from the Fermi level. At 300 and 600 K the gap is too wide for the sums to give them.", "The highest power factor is sought among the dopings of 10¹⁷ to 10²¹ per cm³ that give the coefficient the carriers' own sign, and leave the Fermi level within 0.5 eV of the gap. At 300, 600 and 900 K it is still rising at one of those limits.", "The remaining notes are on the crystal's structure and ground state.", "In r²SCAN+rVV10, a gap as narrow as this crystal's is often half the real one, or less."]}, "run_times": {"this_property": ["r²SCAN single point (9 atoms, 72 k-points): 10 s on 4 vCPUs (AMD EPYC).", "r²SCAN single point (9 atoms, 288 k-points): 10 s on 16 vCPUs (AMD EPYC).", "r²SCAN single point with band energies (9 atoms, 192 k-points, bands at 467 k-points): 11 s on 16 vCPUs (AMD EPYC).", "r²SCAN single point with band energies (9 atoms, 192 k-points, bands at 45 k-points): 17 s on 4 vCPUs (AMD EPYC).", "r²SCAN+SOC single point with band energies, 8 runs (9 atoms, 160 k-points): from 14 s (bands at 18 k-points) to 65 s (bands at 102 k-points) on 16 vCPUs, summing to 4.1 min.", "Gaussian-process model of a hybrid's correction to the bands, 3 runs: 2 s each on 4 vCPUs (AMD EPYC), summing to 6 s.", "HSE06+SOC single point with band energies, 2 runs (9 atoms, 32 k-points, light settings): 68 s (bands at 16 k-points) and 72 s (bands at 21 k-points) on 16 vCPUs (Intel Xeon).", "BoltzTraP2, band interpolation and Boltzmann transport (9 atoms, 8 bands, 500 irreducible k-points): 10 s on 4 vCPUs (AMD EPYC).", "BoltzTraP2, band interpolation and search for valleys (9 atoms, 8 bands, 500 irreducible k-points): 7 s on 4 vCPUs (AMD EPYC).", "Together these used 1.9 vCPU-hours."]}}